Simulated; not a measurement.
{"formula": "Cs4Mn3SnBr12", "space_group": "Im-3m", "property": "electric field gradients and quadrupole couplings", "method": {"name": "r²SCAN+U+rVV10 (U = 1.7 eV on Mn)", "program": "dft", "known_error": "In our tests on 74 crystals, none a known magnet or with a U, 83 quadrupole couplings lay typically 10% from the measured ones, but small ones can be far off, and in four salts with nearly degenerate d orbitals Fe's Mössbauer splittings were mostly 1.6 to 3 times too large."}, "notes": ["The gradients are for atoms at rest. Vzz is the tensor's principal value of largest size. A coupling is the size of eQVzz/h, for the isotope's tabulated quadrupole moment Q (Stone, IAEA, INDC(NDS)-0833, 2021). A site's number counts its element's sites in the structure's order.", "Spin–orbit coupling is left out, which can move the gradients at and beside Sn. In our tests it moved some heavy elements' by next to nothing, and Bi's in Bi₂Se₃ by over half.", "The gradients are those of the magnetic state, whose order, uneven filling of the orbitals or slight distortion can give a site a gradient or an asymmetry that the structure's symmetry forbids. Where it makes a site's atoms differ, the largest is given. An NQR line leaves out the hyperfine field of that order, which would split it.", "The remaining notes are on the crystal's structure and ground state.", "In our tests on five chlorides and bromides, the gap in r²SCAN with a U was up to 1.5 eV too narrow.", "r²SCAN+U+rVV10 can choose the wrong magnetic order, or give one to a crystal that really has none."], "structure": {"cell": {"a": 10.952}, "sites": [["Cs", "8c", 0.25, 0.25, 0.25], ["Mn", "6b", 0, 0.5, 0.5], ["Sn", "2a", 0, 0, 0], ["Br", "12d", 0.25, 0, 0.5], ["Br", "12e", 0.262, 0, 0]], "relaxed_in": "r²SCAN+U+rVV10 (U = 1.7 eV on Mn)", "starting_structure": "a calculated one from the Alexandria database"}, "values": {"sites": {"Cs": {"Vzz_1e21_V_per_m2": 1.66, "asymmetry": 0.0, "isotope": "133Cs", "quadrupole_coupling_size_MHz": 0.138, "highest_NQR_line_MHz": 0.03}, "Mn": {"Vzz_1e21_V_per_m2": -2.22, "asymmetry": 0.0, "isotope": "55Mn", "quadrupole_coupling_size_MHz": 17.7, "highest_NQR_line_MHz": 5.31}, "Sn": {"Vzz_1e21_V_per_m2": 0.0}, "Br1": {"Vzz_1e21_V_per_m2": 21.7, "asymmetry": 0.0, "Vzz_axis": "along ⟨100⟩ (towards a neighbouring Mn)", "isotope": "79Br", "quadrupole_coupling_size_MHz": 162, "highest_NQR_line_MHz": 81.0}, "Br2": {"Vzz_1e21_V_per_m2": 23.1, "asymmetry": 0.0, "Vzz_axis": "along ⟨100⟩ (along its bonds to Mn and Sn)", "isotope": "79Br", "quadrupole_coupling_size_MHz": 172, "highest_NQR_line_MHz": 86.2}}}, "ground_state": {"method": "r²SCAN+U+rVV10", "program": "dft", "energy_above_hull_meV_per_atom": 24, "magnetic_order": "antiferromagnetic"}, "notes_on_the_results": {"notes": ["By Löwdin's projections, Br1's p orbital along the axis of Vzz holds 1.79 electrons, and the two across it 1.88 each on average; Br2's p orbital along the axis of Vzz holds 1.70 electrons, and the two across it 1.88 each on average. These counts move charge from anions to cations, so they compare only between sites with like neighbours, and to about 0.03 electron. In our tests an imbalance of under 0.2 electron followed the gradient poorly."]}, "run_times": {"this_property": ["r²SCAN+U+rVV10 single point with electric field gradients (40 atoms, 32 k-points, spin-polarised): 39 s on 16 vCPUs (Intel Xeon).", "r²SCAN+U+rVV10 single point (40 atoms, 32 k-points, spin-polarised): 30 s on 16 vCPUs (AMD EPYC).", "Together these used 18 vCPU-minutes."]}}